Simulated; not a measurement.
{"material": "amorphous SiO₂/largely crystalline HfO₂ with an oxide layer of C", "family": "dipole layers between amorphous silica and largely crystalline hafnia", "design": {"dopant": "C", "codopant": null, "share": 50}, "added_cations_1e14_per_cm2": {"C": 7.26}, "method": "Learned potentials made this structure. NEP89 quenched the two films, and PET-MAD relaxed them, and then, with every mass set to 25 u, melted the middle of the stack at 5000 K, held it at 3200 K for 4.5 ps, cooled it to 1400 K in 9 ps and then to 100 K, and relaxed it. r²SCAN at 500 eV (PAW, Γ point, dipole correction) then relaxed it for up to 12 steps, towards 0.12 eV/Å. Atoms tagged 0 stayed where the potentials put them, and those tagged 2 moved as one body. The undoped stacks' and crystalline oxides' values were calculated beforehand in the DFT code, with the same PAW files. A threshold shift is the vacuum step of a blank, which is the same stack with a layer of HfO₂, less this stack's. In trials with C alone, no chain of bonds joined the silica to the hafnia in 12 of 16 cells. The shift of such a cell is that of two separate faces with the oxide between them, and not of a bonded gate stack. About half of the carbon was free CO₂.", "check_against_measurements": "This method missed its check: for six elements, differences between mean shifts were 0.32 V off, where 0.25 was allowed and predicting no change gives 0.44. That supports a large change's direction, and not its size. The other quantities are unchecked. No measured shift was compared for C.", "limits": "There is no silicon channel, gate metal or fixed charge, and the layer was put at the interface by hand. The potentials have no explicit long-range electrostatics. PET-MAD's energies favour large dipoles more than r²SCAN's do, so it probably exaggerates differences between layers. The slab's free faces can set its gap. The melt's height is fixed by an assumed volume for each oxide, which the added thickness mostly repeats.", "note": "This is one small glass. Its step scatters from glass to glass by 0.6 to 1.2 V, depending on the layer, so only the mean of many is a prediction. A state's shares are as the DFT code divides it among the atoms, and another division would give other shares.", "zero_of_the_shifts": "The blank only adds HfO₂ to HfO₂, which should shift nothing, yet its vacuum step lies 0.26 ± 0.05 V from that of the stack with no layer, for an unknown cause. So the zero of these shifts is unsure by about that much, and those from the blank were mostly more negative than the measured ones.", "r2SCAN": {"vacuum_step_hafnia_less_silica_eV": -0.236, "slab_gap_eV": 4.299, "highest_filled_state_shares": {"O": 0.95, "Si": 0.0, "Hf": 0.05, "C": 0.0}, "lowest_empty_state_shares": {"O": 0.62, "Si": 0.38, "Hf": 0.0, "C": 0.0}, "threshold_shift_V": -1.383, "largest_force_left_eV_per_angstrom": 1.437, "dopants": {"C": {"effective_coordination_number": 2.22, "oxygen_bond_angstrom": 1.203, "share_of_its_oxygens_on_Si": 0.11, "share_of_its_oxygens_on_Hf": 0.33}}, "Si_O_Si_bridges": 47, "oxygens_on_one_Si": 2, "O_O_bonds": 0}, "structure_from_the_learned_potentials": {"cell_angstrom": [10.5, 10.5, 31.0], "elements": "O O O O O O Si Si O Si Si O Si Si O O O Si O O O O O Si O Si O O O O O O Si O O Si Si Si O Si O O O O Si O O O Si O O Si Si Si O Si O O O Si O Si O O O Si O O O Si O O O Hf O Hf O O Hf O O O O O Hf Hf O O O O O O Hf O Hf O O O O Hf O O O O O O Hf Hf Hf Hf O O Hf O O O Hf Hf O O O Hf O O O Hf Hf Hf O Hf O O O Hf Hf O O Hf O O O O O Hf O C O O O O O O O O C O O O C C C O C O C O O C", "tags": "010010110101110000001111100001100101110110010101000011100010001111111111211221122212122212112112111122211112121122222122212122222121121112112111111111111111111111111111", "positions_angstrom": [[6.141, 8.973, 7.731], [3.807, 5.483, 13.303], [9.391, 1.949, 9.491], [10.166, 5.298, 6.685], [1.098, 7.8, 10.28], [6.963, 2.756, 8.844], [8.331, 3.2, 9.623], [1.394, 9.722, 13.615], [1.742, 6.793, 5.913], [4.926, 9.012, 10.807], [8.683, 5.002, 7.291], [8.947, 0.056, 11.622], [6.511, 4.062, 11.683], [4.074, 10.341, 14.741], [5.403, 3.307, 6.886], [3.148, 7.397, 8.09], [1.824, 9.548, 8.414], [3.17, 6.574, 6.685], [3.683, 3.306, 8.864], [4.172, 9.455, 9.48], [6.144, 9.477, 11.795], [3.344, 4.578, 17.858], [9.766, 7.998, 12.071], [3.788, 2.959, 10.482], [5.611, 7.687, 10.197], [0.199, 6.823, 6.435], [8.494, 9.266, 7.007], [4.538, 7.1, 5.957], [6.724, 8.22, 5.436], [3.481, 1.408, 10.826], [3.602, 9.807, 17.994], [7.877, 6.436, 7.07], [0.592, 8.653, 9.001], [2.74, 3.811, 11.404], [10.077, 9.801, 9.485], [9.032, 0.38, 10.018], [0.805, 7.479, 11.835], [6.288, 8.736, 13.252], [7.638, 0.006, 9.245], [5.37, 5.725, 13.739], [5.251, 9.282, 14.377], [3.407, 5.007, 6.937], [8.854, 4.558, 8.865], [1.383, 5.953, 12.06], [5.357, 8.448, 6.374], [6.253, 4.426, 13.257], [4.016, 9.436, 6.716], [4.08, 0.936, 13.513], [8.147, 7.855, 6.225], [7.968, 3.675, 6.606], [6.979, 1.038, 6.898], [7.304, 10.127, 7.719], [3.285, 0.486, 12.131], [5.27, 6.148, 10.159], [7.839, 9.032, 13.598], [4.506, 4.257, 7.852], [0.11, 7.644, 7.837], [5.345, 5.358, 8.766], [5.948, 7.136, 13.177], [3.329, 9.028, 8.165], [9.567, 7.525, 5.457], [6.842, 2.643, 7.234], [7.92, 3.401, 11.199], [10.294, 9.861, 13.885], [3.715, 9.436, 11.834], [9.183, 9.381, 12.759], [3.772, 6.062, 10.785], [2.506, 9.817, 14.815], [6.478, 5.512, 10.999], [2.888, 5.338, 11.937], [1.643, 8.264, 12.967], [1.719, 0.403, 12.538], [10.324, 3.595, 25.562], [3.306, 9.365, 20.155], [10.35, 0.033, 21.861], [10.322, 10.285, 24.037], [5.072, 9.167, 23.75], [6.809, 5.312, 21.921], [5.07, 6.781, 21.36], [5.072, 6.445, 23.55], [5.073, 3.915, 23.74], [6.82, 3.596, 25.56], [3.275, 0.074, 21.887], [8.572, 9.17, 23.744], [5.082, 1.501, 21.471], [6.822, 5.034, 24.03], [10.324, 6.401, 25.502], [10.32, 1.152, 25.514], [5.098, 2.92, 19.911], [1.571, 9.165, 23.745], [10.113, 7.826, 21.264], [3.317, 5.329, 21.865], [1.571, 7.693, 25.134], [6.82, 0.06, 21.817], [3.338, 4.08, 20.269], [8.573, 3.92, 23.748], [8.678, 7.718, 16.619], [1.585, 2.94, 19.923], [8.527, 2.817, 19.898], [6.602, 9.398, 19.872], [5.08, 1.194, 23.553], [8.572, 6.448, 23.548], [3.319, 8.841, 25.564], [6.844, 2.604, 21.756], [4.952, 8.157, 19.839], [1.556, 5.387, 19.925], [6.818, 4.021, 20.321], [1.572, 2.446, 25.139], [8.525, 6.597, 21.472], [5.071, 7.694, 25.137], [1.571, 0.216, 19.916], [10.218, 4.127, 17.902], [10.324, 5.032, 24.031], [3.323, 6.398, 25.506], [1.576, 6.442, 23.548], [10.32, 8.842, 25.561], [3.322, 10.279, 24.036], [10.472, 9.482, 20.128], [6.821, 6.402, 25.505], [6.822, 8.843, 25.563], [8.573, 1.2, 23.553], [1.603, 1.522, 21.451], [1.574, 3.913, 23.744], [9.771, 3.896, 14.598], [3.323, 3.593, 25.561], [3.323, 5.031, 24.031], [8.571, 7.698, 25.132], [5.074, 2.448, 25.135], [3.325, 1.151, 25.505], [8.524, 1.356, 21.392], [1.568, 1.193, 23.556], [6.969, 7.851, 21.27], [5.113, 5.373, 19.954], [6.822, 10.285, 24.038], [10.306, 4.005, 20.272], [10.29, 2.549, 21.682], [8.54, 5.324, 19.947], [8.572, 2.447, 25.139], [5.012, 0.172, 20.03], [10.324, 5.296, 21.892], [6.826, 1.153, 25.513], [5.841, 9.961, 17.76], [3.293, 7.842, 21.64], [1.555, 6.758, 21.346], [7.694, 1.618, 16.16], [3.316, 5.701, 17.521], [0.478, 5.787, 16.48], [5.272, 3.212, 11.089], [10.456, 9.801, 17.802], [4.474, 0.373, 16.233], [8.58, 10.34, 19.915], [3.337, 2.634, 21.72], [0.344, 1.15, 16.468], [7.664, 1.704, 13.842], [4.659, 10.155, 17.398], [7.62, 8.06, 18.564], [5.433, 5.823, 15.389], [6.471, 7.137, 16.832], [0.16, 0.236, 17.132], [7.678, 1.668, 15.002], [6.545, 5.982, 16.16], [7.406, 5.152, 16.269], [7.741, 7.676, 17.357], [8.876, 5.787, 13.599], [0.082, 4.968, 17.178], [1.593, 8.204, 19.823], [3.263, 6.798, 17.199], [9.316, 4.841, 14.101]]}, "structure_after_r2SCAN": {"cell_angstrom": [10.5, 10.5, 31.0], "elements": "O O O O O O Si Si O Si Si O Si Si O O O Si O O O O O Si O Si O O O O O O Si O O Si Si Si O Si O O O O Si O O O Si O O Si Si Si O Si O O O Si O Si O O O Si O O O Si O O O Hf O Hf O O Hf O O O O O Hf Hf O O O O O O Hf O Hf O O O O Hf O O O O O O Hf Hf Hf Hf O O Hf O O O Hf Hf O O O Hf O O O Hf Hf Hf O Hf O O O Hf Hf O O Hf O O O O O Hf O C O O O O O O O O C O O O C C C O C O C O O C", "tags": "010010110101110000001111100001100101110110010101000011100010001111111111211221122212122212112112111122211112121122222122212122222121121112112111111111111111111111111111", "positions_angstrom": [[6.141, 8.973, 7.731], [3.771, 5.483, 13.297], [9.391, 1.949, 9.491], [10.166, 5.298, 6.685], [1.08, 7.79, 10.276], [6.963, 2.756, 8.844], [8.327, 3.198, 9.629], [1.347, 9.706, 13.534], [1.742, 6.793, 5.913], [4.913, 8.998, 10.804], [8.683, 5.002, 7.291], [8.914, 0.042, 11.617], [6.481, 4.05, 11.685], [4.011, 10.47, 14.572], [5.403, 3.307, 6.886], [3.148, 7.397, 8.09], [1.824, 9.548, 8.414], [3.17, 6.574, 6.685], [3.683, 3.306, 8.864], [4.172, 9.455, 9.48], [6.12, 9.502, 11.77], [2.83, 4.866, 17.438], [9.72, 7.963, 12.054], [3.77, 2.939, 10.469], [5.593, 7.673, 10.2], [0.199, 6.823, 6.435], [8.494, 9.266, 7.007], [4.538, 7.1, 5.957], [6.724, 8.22, 5.436], [3.42, 1.379, 10.696], [3.26, 10.101, 17.622], [7.877, 6.436, 7.07], [0.592, 8.653, 9.001], [2.731, 3.779, 11.41], [10.077, 9.801, 9.485], [9.03, 0.377, 10.018], [0.762, 7.436, 11.821], [6.243, 8.776, 13.238], [7.638, 0.006, 9.245], [5.33, 5.751, 13.731], [5.215, 9.401, 14.322], [3.407, 5.007, 6.937], [8.854, 4.558, 8.865], [1.359, 5.918, 12.022], [5.357, 8.448, 6.374], [6.218, 4.453, 13.247], [4.016, 9.436, 6.716], [3.984, 1.008, 13.312], [8.147, 7.855, 6.225], [7.968, 3.675, 6.606], [6.979, 1.038, 6.898], [7.304, 10.127, 7.719], [3.191, 0.452, 11.987], [5.258, 6.135, 10.163], [7.807, 9.006, 13.584], [4.506, 4.257, 7.852], [0.11, 7.644, 7.837], [5.345, 5.358, 8.766], [5.865, 7.182, 13.158], [3.329, 9.028, 8.165], [9.567, 7.525, 5.457], [6.842, 2.643, 7.234], [7.891, 3.378, 11.201], [10.258, 9.843, 13.85], [3.672, 9.395, 11.799], [9.147, 9.35, 12.739], [3.761, 6.028, 10.777], [2.482, 9.872, 14.68], [6.468, 5.495, 10.992], [2.868, 5.314, 11.93], [1.595, 8.223, 12.949], [1.625, 0.325, 12.372], [9.743, 3.949, 25.158], [2.766, 9.67, 19.786], [9.796, 0.374, 21.439], [9.741, 10.639, 23.633], [4.492, 9.521, 23.345], [6.234, 5.639, 21.509], [4.49, 7.084, 20.983], [4.491, 6.799, 23.146], [4.492, 4.269, 23.336], [6.24, 3.95, 25.156], [2.692, 0.417, 21.479], [7.991, 9.524, 23.34], [4.497, 1.849, 21.075], [6.241, 5.388, 23.626], [9.744, 6.755, 25.098], [9.739, 1.506, 25.11], [4.516, 3.234, 19.506], [0.99, 9.519, 23.341], [9.556, 8.167, 20.891], [2.74, 5.67, 21.459], [0.991, 8.047, 24.73], [6.27, 0.402, 21.444], [2.755, 4.403, 19.872], [7.992, 4.274, 23.344], [8.785, 7.327, 17.075], [1.006, 3.257, 19.511], [7.962, 3.138, 19.486], [6.092, 9.708, 19.647], [4.499, 1.548, 23.149], [7.991, 6.801, 23.143], [2.738, 9.195, 25.16], [6.272, 2.933, 21.352], [4.434, 8.468, 19.486], [0.995, 5.715, 19.522], [6.241, 4.337, 19.924], [0.991, 2.8, 24.734], [7.949, 6.946, 21.052], [4.491, 8.048, 24.733], [1.006, 0.523, 19.486], [9.765, 4.466, 17.511], [9.744, 5.386, 23.627], [2.742, 6.752, 25.102], [0.996, 6.796, 23.144], [9.74, 9.196, 25.157], [2.741, 10.633, 23.632], [9.895, 9.787, 19.722], [6.241, 6.756, 25.101], [6.242, 9.197, 25.158], [7.992, 1.554, 23.149], [1.023, 1.842, 21.033], [0.993, 4.267, 23.34], [9.668, 3.384, 14.203], [2.743, 3.946, 25.157], [2.742, 5.385, 23.627], [7.991, 8.051, 24.728], [4.493, 2.802, 24.731], [2.744, 1.504, 25.101], [7.975, 1.711, 20.989], [0.988, 1.547, 23.152], [6.361, 8.185, 21.045], [4.53, 5.694, 19.547], [6.242, 10.639, 23.634], [9.731, 4.343, 19.874], [9.72, 2.901, 21.28], [7.958, 5.63, 19.551], [7.992, 2.801, 24.735], [4.478, 0.474, 19.683], [9.741, 5.646, 21.476], [6.246, 1.507, 25.109], [5.526, 10.146, 17.545], [2.721, 8.18, 21.25], [0.978, 7.09, 20.942], [7.804, 1.754, 16.355], [2.951, 5.992, 17.119], [0.328, 5.683, 15.845], [5.251, 3.184, 11.09], [9.951, 10.13, 17.354], [4.34, 0.676, 15.995], [8.022, 10.696, 19.532], [2.751, 2.973, 21.317], [0.481, 1.392, 16.23], [7.05, 1.553, 14.142], [4.369, 10.414, 17.144], [7.427, 8.231, 18.596], [5.418, 5.907, 15.375], [6.506, 7.022, 16.937], [-0.019, 0.522, 16.8], [7.428, 1.66, 15.251], [6.591, 5.996, 16.065], [7.499, 5.22, 15.922], [7.715, 7.536, 17.566], [9.078, 5.363, 13.143], [-0.216, 5.109, 16.685], [1.041, 8.526, 19.422], [3.05, 7.089, 16.792], [9.37, 4.373, 13.673]]}, "run_times": ["melt and quench of 2 cells with the learned potential PET-MAD, 64 runs (168 atoms): 2,936 to 5,599 s each on 4 vCPUs (AMD EPYC).", "r²SCAN relaxation, 125 runs (168 atoms): 223 to 1,000 s each on 16 vCPUs (AMD EPYC, Intel Xeon).", "HSE06 single point, 3 runs (168 atoms): 396 to 629 s each on 16 vCPUs (AMD EPYC).", "r²SCAN relaxation (168 atoms): 431 s on 16 vCPUs (AMD EPYC)."]}